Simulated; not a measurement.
{"formula": "NiCoS4", "space_group": "P2_1/c", "property": "electric field gradients and quadrupole couplings", "method": {"name": "r²SCAN", "program": "our DFT code", "known_error": "In our tests on 74 crystals, none a known magnet or with a U, 83 quadrupole couplings lay typically 10% from the measured ones, but small ones can be far off, and in four salts with nearly degenerate d orbitals Fe's Mössbauer splittings were mostly 1.6 to 3 times too large."}, "notes": ["The gradients are for atoms at rest. Vzz is the tensor's principal value of largest size. A coupling is the size of eQVzz/h, for the isotope's tabulated quadrupole moment Q (Stone, IAEA, INDC(NDS)-0833, 2021). A site's number counts its element's sites in the structure's order.", "The gradient at Ni is less sure than the known error says. In our repeats of gradients over 0.3 × 10²¹ V/m² that passed our other checks, our DFT code's and VASP's sizes differed by over a quarter at 17 of 48 sites of Ni and 12 of 44 of Ir, against 4% of all others.", "The remaining notes are on the crystal's structure and ground state.", "Without a U, r²SCAN can turn an insulating sulfide or selenide with moments into a metal, as r²SCAN did GaV₄S₈ in our tests, though most such metals had no gap in HSE06 either.", "r²SCAN can give a metal moments that are too large, or that the real one lacks, and can choose the wrong order."], "caution": "Some of these results are doubtful; see the notes after them.", "structure": {"cell": {"a": 5.561, "b": 5.623, "c": 5.642, "beta": 90.38}, "sites": [["Ni", "2a", 0, 0, 0], ["Co", "2d", 0.5, 0, 0.5], ["S", "4e", 0.1148, 0.103, 0.3972], ["S", "4e", 0.3987, 0.6109, 0.3907]], "relaxed_in": "r²SCAN", "starting_structure": "a calculated one from the Materials Project"}, "values": {"sites": {"Ni": {"Vzz_1e21_V_per_m2": -1.48, "asymmetry": 0.49, "isotope": "61Ni", "quadrupole_coupling_size_MHz": 5.79, "highest_NQR_line_MHz": 3.01}, "Co": {"Vzz_1e21_V_per_m2": -2.3, "asymmetry": 0.75, "isotope": "59Co", "quadrupole_coupling_size_MHz": 23.4, "highest_NQR_line_MHz": 4.71}, "S1": {"Vzz_1e21_V_per_m2": 18.8, "asymmetry": 0.1, "isotope": "33S", "quadrupole_coupling_size_MHz": 31.5, "highest_NQR_line_MHz": 15.8}, "S2": {"Vzz_1e21_V_per_m2": 18.5, "asymmetry": 0.05, "isotope": "33S", "quadrupole_coupling_size_MHz": 31.0, "highest_NQR_line_MHz": 15.5}}}, "ground_state": {"method": "r²SCAN", "program": "our DFT code", "energy_above_hull_meV_per_atom": 7, "magnetic_order": "ferrimagnetic"}, "notes_on_the_results": {"notes": ["At Co, a coarser mesh of k-points changes the gradient by 6%.", "By Löwdin's projections, Co's d orbitals hold 7.80 electrons, and dxy + dx²−y² − (dxz + dyz)/2 − dz² is −0.11, with z along the axis of Vzz. These counts move charge from anions to cations, so they compare only between sites with like neighbours, and to about 0.03 electron. A positive imbalance makes Vzz more positive, but uneven p orbitals, which aren't counted, often outweigh it.", "At Ni, S1 and S2, a coarser mesh of k-points may change the gradient by up to a quarter, or by 0.04 × 10²¹ V/m² where it is small.", "The gradients are those of the magnetic state, whose order, uneven filling of the orbitals or slight distortion can give a site a gradient or an asymmetry that the structure's symmetry forbids. Where it makes a site's atoms differ, the largest is given. Vzz runs from −2.30 to −2.10 at Co and from −1.48 to −1.20 at Ni. An NQR line leaves out the hyperfine field of that order, which would split it."]}, "run_times": {"this_property": ["Our DFT code, r²SCAN single point with electric field gradients, 2 runs (12 atoms, spin-polarised): 88 s (490 k-points) and 2.6 min (1,024 k-points) on 16 vCPUs (AMD EPYC).", "Our DFT code, r²SCAN single point (12 atoms, 490 k-points, spin-polarised): 1.8 min on 16 vCPUs (AMD EPYC).", "Together these used 93 vCPU-minutes."]}}